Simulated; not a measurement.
{"formula": "BaPbF6", "space_group": "R-3", "property": "electric field gradients and quadrupole couplings", "method": {"name": "r²SCAN", "program": "dft", "known_error": "In our tests on 74 crystals, 83 quadrupole couplings of various elements lay typically 10% from the measured ones, and within 25% four times in five, though small ones can be far off."}, "notes": ["The gradients are for atoms at rest. Vzz is the tensor's principal value of largest size. A coupling is the size of eQVzz/h, for the isotope's tabulated quadrupole moment Q (Stone, IAEA, INDC(NDS)-0833, 2021).", "Spin–orbit coupling is left out, which can move the gradients at and beside Pb. In our tests it moved some heavy elements' by next to nothing, and Bi's in Bi₂Se₃ by over half.", "We haven't compared a gradient at Pb with measurement, so the known error doesn't cover it.", "The remaining notes are on the crystal's structure and ground state.", "The gap of a halide in r²SCAN is typically 25 to 35% too narrow, by our tests."], "values": {"sites": {"Ba": {"Vzz_1e21_V_per_m2": 5.92, "asymmetry": 0.0, "Vzz_axis": "along c", "isotope": "137Ba", "quadrupole_coupling_size_MHz": 33.8, "highest_NQR_line_MHz": 16.9}, "Pb": {"Vzz_1e21_V_per_m2": -14.7, "asymmetry": 0.0}, "F": {"Vzz_1e21_V_per_m2": 13.1, "asymmetry": 0.25}}}, "structure": {"cell": {"a": 7.449, "c": 7.517}, "sites": [["Ba", "3a", 0, 0, 0], ["Pb", "3b", 0, 0, 0.5], ["F", "18f", 0.059, 0.2379, 0.6768]], "relaxed_in": "r²SCAN", "starting_structure": "a calculated one from the Materials Cloud three-dimensional crystals database, as copied in the data set Massive Atomic Diversity"}, "ground_state": {"method": "r²SCAN", "program": "dft", "energy_above_hull_meV_per_atom": 0, "magnetic_order": "none"}, "run_times": {"this_property": ["r²SCAN single point with electric field gradients (8 atoms, 320 k-points): 7 s on 4 vCPUs (AMD EPYC)."]}}